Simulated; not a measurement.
{"formula": "Gd5O4(SeO3)2Cl3", "space_group": "C2/m", "property": "Mössbauer parameters", "of": {"nucleus": "155Gd"}, "method": {"name": "r²SCAN", "program": "dft", "known_error": "In our tests its isomer shifts missed 17 measured ones by 0.02 mm/s on average, of a range of 0.7."}, "notes": ["The parameters are for atoms at rest. Velocities are for the γ ray of 86.5 keV. The coupling is eQVzz, for the ground level's tabulated quadrupole moment Q of +1270 mb (Stone, IAEA, INDC(NDS)-0833, 2021). A site's number counts its element's sites in the structure's order.", "The isomer shift is against a source in SmPd₃, from the density at the nucleus by a straight line that is fitted to the measured shifts of 17 sites. Thirteen of those sites are in closely related silicides, and none is in an oxide. In our tests on three metals, Vzz was 0.4 to 1.6 times the measured one.", "Spin–orbit coupling is left out, which can move the gradients at and beside Gd. In our tests it moved some heavy elements' by next to nothing, and Bi's in Bi₂Se₃ by over half.", "The gradients are those of the magnetic state, whose order, uneven filling of the orbitals or slight distortion can give a site a gradient or an asymmetry that the structure's symmetry forbids.", "Where the asymmetry is near 1, the signs and Vzz's axis say little.", "The remaining notes are on the crystal's structure and ground state.", "The gap in r²SCAN is typically 20 to 30% too narrow, by our tests.", "r²SCAN can choose the wrong magnetic order, or give one to a crystal that really has none."], "caution": "The crystal's structure or ground state is in some doubt; see the notes after the results.", "values": {"sites": {"Gd1": {"isomer_shift_mm_per_s": 0.57, "quadrupole_coupling_mm_per_s": -8.34, "Vzz_1e21_V_per_m2": -18.9, "asymmetry": 0.81, "Vzz_axis": "at 37° to its shortest bond (to O)"}, "Gd2": {"isomer_shift_mm_per_s": 0.54, "quadrupole_coupling_mm_per_s": -4.91, "Vzz_1e21_V_per_m2": -11.2, "asymmetry": 0.8, "Vzz_axis": "at 49° to its shortest bond (to O)"}, "Gd3": {"isomer_shift_mm_per_s": 0.56, "quadrupole_coupling_mm_per_s": -6.2, "Vzz_1e21_V_per_m2": -14.1, "asymmetry": 0.06, "Vzz_axis": "at 38° to its shortest bond (to O)"}}, "mean_isomer_shift_mm_per_s": 0.55}, "structure": {"cell": {"a": 12.347, "b": 5.493, "c": 9.874, "beta": 89.63}, "sites": [["Gd", "2a", 0, 0, 0], ["Gd", "4i", 0.288, 0, 0.1053], ["Gd", "4i", 0.3995, 0, 0.763], ["Se", "4i", 0.0911, 0, 0.6848], ["Cl", "2d", 0, 0.5, 0.5], ["Cl", "4i", 0.1646, 0, 0.3514], ["O", "4i", 0.2228, 0, 0.7188], ["O", "8j", 0.0548, 0.2364, 0.7938], ["O", "8j", 0.1445, 0.2545, 0.0593]], "relaxed_in": "r²SCAN", "starting_structure": "a calculated one from the Open Quantum Materials Database"}, "ground_state": {"method": "r²SCAN", "program": "dft", "energy_above_hull_meV_per_atom": 0, "magnetic_order": "antiferromagnetic", "kind_of_order_is_decided_in_this_method": false}, "notes_on_the_results": {"notes": ["No hyperfine field is given, since in our tests at Eu and Gd its contact part was 3 to 8 times the whole measured field.", "The remaining notes are on the crystal's structure and ground state.", "The magnetic order is undecided, since the lowest states are too close to rank with confidence."]}, "run_times": {"this_property": ["r²SCAN single point with electric field gradients (40 atoms, 60 k-points, spin-polarised): 2.2 min on 16 vCPUs (Intel Xeon)."]}}